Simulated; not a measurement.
{"formula": "CdSn2F6·6H2O", "space_group": "P-1", "property": "spin–orbit splittings at the band edges", "method": {"name": "r²SCAN with spin–orbit coupling", "program": "dft", "known_error": "In our tests on 11 semiconductors with no atom heavier than tellurium, r²SCAN's split-off energies were typically 5% under the measured ones (in Carrier and Wei, arXiv:cond-mat/0403409), while its gaps are usually too narrow, and its spin splittings have had only one test against measurement (Sakano et al., arXiv:1205.3005)."}, "notes": ["The bands, and so the gap, were made self-consistent with spin–orbit coupling, with no atom moved.", "The crystal has an inversion, which with time reversal keeps every level twofold, so no band's spins are split.", "Coordinates of k are in the reciprocal axes of the conventional cell.", "The remaining notes are on the crystal's structure and ground state.", "In a crystal of molecules, the gap in r²SCAN+rVV10 was typically 35 to 45% narrower than by G₀W₀ in our tests."], "values": {"r²SCAN_gap_without_the_coupling_eV": 4.54, "r²SCAN_gap_with_the_coupling_eV": 4.53, "valence_top_at": "near k = (0.17, 0.04, −0.25)", "conduction_bottom_at": "zone-boundary point k = (0, 0, 0.5)", "valence_spin_splitting_meV": 0, "valence_spin_splitting_coefficient_α_eV_Å": 0, "conduction_spin_splitting_meV": 0, "conduction_spin_splitting_coefficient_α_eV_Å": 0}, "structure": {"cell": {"a": 6.562, "b": 7.064, "c": 7.031, "alpha": 78.27, "beta": 80.32, "gamma": 69.72}, "sites": [["Cd", "1a", 0, 0, 0], ["Sn", "2i", 0.3437, 0.3284, 0.3815], ["O", "2i", 0.1855, 0.8295, 0.2629], ["O", "2i", 0.2208, 0.7404, 0.8233], ["O", "2i", 0.2242, 0.1859, 0.8744], ["H", "2i", 0.0933, 0.7938, 0.3803], ["H", "2i", 0.1297, 0.7149, 0.7399], ["H", "2i", 0.2578, 0.264, 0.9586], ["H", "2i", 0.2583, 0.6181, 0.9243], ["H", "2i", 0.2671, 0.9076, 0.2988], ["H", "2i", 0.3632, 0.0994, 0.8163], ["F", "2i", 0.0301, 0.3004, 0.4165], ["F", "2i", 0.2993, 0.4131, 0.0884], ["F", "2i", 0.4298, 0.0341, 0.3157]], "relaxed_in": "r²SCAN+rVV10", "starting_structure": "a calculated one from the Materials Project"}, "ground_state": {"method": "r²SCAN+rVV10", "program": "dft", "energy_above_hull_meV_per_atom": 0, "magnetic_order": "none"}, "notes_on_the_results": {"notes": ["Without the coupling, neither edge is a threefold level that lies clear of the other bands, so no split-off energy is given."]}, "run_times": {"this_property": ["r²SCAN single point (27 atoms, 36 k-points): 15 s on 4 vCPUs (AMD EPYC).", "r²SCAN single point (27 atoms, 144 k-points): 15 s on 16 vCPUs (AMD EPYC).", "r²SCAN single point with band energies, 2 runs (27 atoms, 36 k-points): 8 s (bands at 38 k-points) and 12 s (bands at 156 k-points) on 16 vCPUs (AMD EPYC).", "r²SCAN+SOC single point with band energies (27 atoms, 36 k-points, with a search for the band edges over many further k-points): 16 s on 16 vCPUs (AMD EPYC).", "Together these used 15 vCPU-minutes."]}}